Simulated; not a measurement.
{"formula": "Y2MnZnC", "space_group": "P4/mmm", "property": "orbital make-up of the electronic states", "method": {"name": "r²SCAN, with Löwdin's projections of the states", "program": "our DFT code", "known_error": "In our tests on 61 crystals, our DFT code and VASP agreed within 0.05 eV on a centre and 1 point on a share nine times in ten, but another choice of orbitals often changes a share by 10 to 60% of itself, and typically moves a centre by 0.1 eV, or by 0.3 for an early metal's d and 0.7 for a metal's p."}, "notes": ["Our DFT code projects the states on free atoms' orbitals, made orthogonal by Löwdin's method, and our own script averages over energy, so counts and shares are approximate.", "A shell's centre is the mean energy of the middle 80% of its filled states, over all its element's atoms, and its marks are the means around their 10% and 90% points. Its count includes its share of the bonds, so a formally empty shell has one too.", "In our tests against measurement (in arXiv:1505.05245 and arXiv:2007.11150), r²SCAN put the d states of Zn and Cd 1.6 to 3.2 eV too high.", "Energies are from the Fermi level, and states are counted down to −12 eV, or −17 for Y 4d, Zn 3d and C 2p. A shell may have gaps between its marks, so its centre is a mean and needn't be a level. Weight in a distant band can pull a mark far out, and the centre too.", "Densities of states are of both spins, and are converged to about 5%, except beside narrow peaks and in dips. Those at the Fermi level are averaged over about 0.1 eV, so beside a steep edge they take in its tail.", "The rest of the states lies in shells that aren't named, such as most elements' outer s, or in no orbital, as between the atoms. Most metals' empty p shells aren't projected on, so their neighbours' counts and shares take in part of that weight.", "The d shell of Y is wide enough to take in part of the neighbours' states, so its weight in the filled states and at the Fermi level can be too high.", "The remaining notes are on the crystal's structure and ground state.", "r²SCAN can give a metal moments that are too large, or that the real one lacks, and can choose the wrong order."], "values": {"filled_shells": {"Y 4d": {"electrons_per_atom": 2.3, "centre_eV": -2.04, "lower_mark_eV": -6.1, "upper_mark_eV": -0.4}, "Mn 3d": {"electrons_per_atom": 5.5, "centre_eV": -2.87, "lower_mark_eV": -4.3, "upper_mark_eV": -1.1}, "Zn 3d": {"electrons_per_atom": 9.9, "centre_eV": -7.09, "lower_mark_eV": -7.1, "upper_mark_eV": -7.0}, "C 2p": {"electrons_per_atom": 3.5, "centre_eV": -2.82, "lower_mark_eV": -4.7, "upper_mark_eV": -1.1}}, "states_at_the_fermi_level_per_eV_per_atom": 0.58, "mean_states_per_eV_per_atom_in_ranges_from_the_fermi_level": {"−1.5 to 0 eV": 0.61, "−0.3 to 0 eV": 0.49, "0 to 0.3 eV": 0.57, "0 to 1.5 eV": 0.54}, "shares_at_the_fermi_level_percent": {"Y 4d": 56, "Mn 3d": 16, "C 2p": 4, "the rest": 24}, "states_at_the_fermi_level_per_eV_per_atom_of_its_element": {"Y 4d": 0.81, "Mn 3d": 0.47, "Zn 3d": 0.014, "C 2p": 0.11}}, "structure": {"cell": {"a": 4.943, "c": 3.912}, "sites": [["Y", "2e", 0, 0.5, 0.5], ["Mn", "1a", 0, 0, 0], ["Zn", "1c", 0.5, 0.5, 0], ["C", "1b", 0, 0, 0.5]], "relaxed_in": "r²SCAN", "starting_structure": "a calculated one from the Alexandria database"}, "ground_state": {"method": "r²SCAN", "program": "our DFT code", "energy_above_hull_meV_per_atom": 0, "magnetic_order": "antiferromagnetic"}, "notes_on_the_results": {"notes": ["Within 1.5 eV of the Fermi level the density of states, per eV and atom and averaged over about 0.1 eV, is highest (0.83) at +1.00 eV. Within 1.5 eV of the Fermi level it is lowest (0.20) at +0.60 eV."]}, "run_times": {"this_property": ["Our DFT code, r²SCAN single point with density of states (10 atoms, 245 k-points, 1,521-point k-mesh for the density of states, spin-polarised): 21 s on 16 vCPUs (AMD EPYC)."]}}